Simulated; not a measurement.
{"formula": "VNiCuZn", "space_group": "P4mm", "property": "magnetic ground state among collinear orders", "method": {"name": "r²SCAN", "program": "dft", "known_error": "On metals of V to Ni other than oxides and halides in our tests, it told rightly whether a magnet has a net moment or is an antiferromagnet in 82 of 96, made strong magnets' net moments 14% too large on average, and gave moments to 13 of 22 that have no magnetic order. Its competing phases and elements may have used any of our builds. Put on one zero, their energies agreed within 0.13 meV per atom in nine of ten, but about one magnetic run in fifty ended in another state."}, "notes": ["The moments are spins alone, and a site's is that within a sphere whose radius is about 0.4 of its atom's shortest bond.", "Plain r²SCAN's moments in the antiferromagnetic metals that we tested were about right where the measured ones are large, but 1 to 2 μB too high where those are about 2 μB or less. Plain r²SCAN also gives moments, small or large, to many metals that have no magnetic order."], "caution": "Some of these results are doubtful; see the notes after them.", "values": {"magnetic_order": "antiferromagnetic", "kind_of_order_is_decided_in_this_method": true, "net_moment_μB_per_formula_unit": 0.0, "site_moments_μB": {"V": [1.02, -1.02]}, "list_of_orders": [{"order": "the ground state's order (spins opposed in all of the V–V pairs at 2.56 Å and none at 7.30 Å)", "energy_meV_per_magnetic_atom": -40}, {"order": "spins opposed in all of the V–V pairs at 2.56 Å and all at 7.30 Å", "energy_meV_per_magnetic_atom": -30}, {"order": "parallel spins (0.2 μB on V)", "energy_meV_per_magnetic_atom": -2.1}, {"order": "no moments", "energy_meV_per_magnetic_atom": 0}]}, "structure": {"cell": {"a": 2.588, "c": 7.232}, "sites": [["V", "1a", 0, 0, 0], ["Ni", "1b", 0.5, 0.5, 0.244], ["Cu", "1b", 0.5, 0.5, 0.7328], ["Zn", "1a", 0, 0, 0.4806]], "relaxed_in": "r²SCAN", "starting_structure": "a calculated one from the Alexandria database"}, "ground_state": {"method": "r²SCAN", "program": "dft", "energy_above_hull_meV_per_atom": 53}, "notes_on_the_results": {"notes": ["By their coarse meshes of k-points, the list's energies can be several meV off.", "Spins are opposed in all of the V–V pairs at 2.59 Å and in none at 3.66 Å. The spins form alternating (110) layers, 1.8 Å apart.", "This is the lowest state found from ten collinear starts. The list's distances and energies, per V, are from rougher runs with fewer k-points, on the structure relaxed from parallel spins. With the two compared states relaxed and with the full k-points, this state lies 44 meV per V below the state without moments."]}}